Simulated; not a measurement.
{"formula": "PbCuF6", "space_group": "P-1", "property": "magnetic ground state among collinear orders", "method": {"name": "r²SCAN+U (U = 3 eV on Cu)", "program": "dft", "known_error": "It can choose the wrong order, or give one to a crystal that really has none, and on three antiferromagnets of divalent Cu in our tests, r²SCAN with a U made the strongest coupling 1.3 to 1.9 times the measured one. Its competing phases and elements may have used any of our builds. Put on one zero, their energies agreed within 0.13 meV per atom in nine of ten, but about one magnetic run in fifty ended in another state."}, "notes": ["The moments are spins alone, and a site's is that within a sphere whose radius is about 0.4 of its atom's shortest bond.", "A label such as F2 counts that element's sites, in the structure's order.", "The values with spin–orbit coupling rest on a further run, with no atom moved and the spins started along c. All the others leave it out.", "In our tests on five chlorides and bromides, the gap in r²SCAN with a U was up to 1.5 eV too narrow. We have tested no fluoride, whose gap may be several eV too narrow.", "Where Cu is beyond divalent, the gap and the moments can be false: r²SCAN with a U gave both to LaCuO₃, whose films are paramagnetic metals (Wang et al., arXiv:2504.07369, 2025)."], "caution": "Some of these results are doubtful; see the notes after them.", "values": {"magnetic_order": "antiferromagnetic", "kind_of_order_is_decided_in_this_method": true, "net_moment_μB_per_formula_unit": 0.0, "site_moments_μB": {"Cu": [0.82, -0.82], "F2": [0.03, -0.03], "F3": [0.03, -0.03]}, "with_spin_orbit": {"sizes_of_spin_moments_μB": {"Cu": 0.82}}, "without_it_on_the_same_k_points": {"sizes_of_spin_moments_μB": {"Cu": 0.82}}, "list_of_orders": [{"order": "the ground state's order (spins opposed in all of the Cu–Cu pairs at 5.07 Å, none at 5.09 Å and all at 5.53 Å)", "energy_meV_per_magnetic_atom": -1.0}, {"order": "spins opposed in all of the Cu–Cu pairs at 5.07 Å, all at 5.09 Å and all at 5.53 Å", "energy_meV_per_magnetic_atom": -1.0}, {"order": "spins opposed in none of the Cu–Cu pairs at 5.07 Å, all at 5.09 Å and all at 5.53 Å", "energy_meV_per_magnetic_atom": -0.6}, {"order": "spins opposed in none of the Cu–Cu pairs at 5.07 Å, none at 5.09 Å and all at 5.53 Å", "energy_meV_per_magnetic_atom": -0.3}, {"order": "parallel spins", "energy_meV_per_magnetic_atom": 0}]}, "structure": {"cell": {"a": 5.073, "b": 5.091, "c": 5.527, "alpha": 63.49, "beta": 89.64, "gamma": 62.33}, "sites": [["Pb", "1a", 0, 0, 0], ["Cu", "1f", 0.5, 0, 0.5], ["F", "2i", 0.0921, 0.513, 0.2428], ["F", "2i", 0.2624, 0.8503, 0.7387], ["F", "2i", 0.3994, 0.8654, 0.2561]], "relaxed_in": "r²SCAN+U (U = 3 eV on Cu)", "starting_structure": "a calculated one from the Materials Project"}, "ground_state": {"method": "r²SCAN+U", "program": "dft", "energy_above_hull_meV_per_atom": 0}, "notes_on_the_results": {"notes": ["By their coarse meshes of k-points, the list's energies can be several meV off.", "Spins are opposed in all of the Cu–Cu pairs at 5.07 Å and in none at 5.09 Å. The spins form alternating (1 0 −1) layers, 3.7 Å apart.", "This is the lowest state found from nine collinear starts. The list's distances and energies, per Cu, are from rougher runs with fewer k-points, on the structure relaxed from parallel spins. With the full k-points, and relaxed only where that promised a gain, this state lies 1.0 meV per Cu below parallel spins. Relaxing this order promised next to no gain, so its structure is the one to which the parallel start relaxed. The list leaves out further states, from +0.1 up.", "The electrons with a U may settle in several states, and this is the lowest that a search found in this cell."]}}